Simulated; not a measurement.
{"formula": "HfCu4Si2", "space_group": "P4_2/mnm", "property": "electric field gradients and quadrupole couplings", "method": {"name": "r²SCAN", "program": "dft", "known_error": "In our tests on 74 crystals, 83 quadrupole couplings of various elements lay typically 10% from the measured ones, and within 25% four times in five, though small ones can be far off."}, "notes": ["The gradients are for atoms at rest. Vzz is the tensor's principal value of largest size. A coupling is the size of eQVzz/h, for the isotope's tabulated quadrupole moment Q (Stone, IAEA, INDC(NDS)-0833, 2021).", "Spin–orbit coupling is left out, which can move the gradients at and beside Hf. In our tests it moved some heavy elements' by next to nothing, and Bi's in Bi₂Se₃ by over half."], "caution": "Some of these results are doubtful; see the notes after them.", "values": {"sites": {"Hf": {"Vzz_1e21_V_per_m2": 5.41, "asymmetry": 0.57, "isotope": "177Hf", "quadrupole_coupling_size_MHz": 441, "highest_NQR_line_MHz": 91.3}, "Cu": {"Vzz_1e21_V_per_m2": -1.07, "asymmetry": 0.16, "Vzz_axis": "at right angles to c (towards a neighbouring Cu)", "isotope": "63Cu", "quadrupole_coupling_size_MHz": 5.69, "highest_NQR_line_MHz": 2.86}, "Si": {"Vzz_1e21_V_per_m2": 1.64, "asymmetry": 0.65}}}, "structure": {"cell": {"a": 7.002, "c": 3.787}, "sites": [["Hf", "2a", 0, 0, 0], ["Cu", "8i", 0.1559, 0.5939, 0], ["Si", "4f", 0.2858, 0.2858, 0]], "relaxed_in": "r²SCAN", "starting_structure": "a calculated one from the Alexandria database"}, "ground_state": {"method": "r²SCAN", "program": "dft", "energy_above_hull_meV_per_atom": 0, "magnetic_order": "none"}, "notes_on_the_results": {"notes": ["By Löwdin's projections, Cu's d orbitals hold 9.71 electrons, and dxy + dx²−y² − (dxz + dyz)/2 − dz² is −0.03, with z along the axis of Vzz. These counts move charge from anions to cations, so they compare only between sites with like neighbours, and to about 0.03 electron. A positive imbalance makes Vzz more positive, but uneven p orbitals, which aren't counted, often outweigh it.", "At Hf and Si, a coarser mesh of k-points may change the gradient by up to a quarter, or by 0.04 × 10²¹ V/m² where it is small."]}, "run_times": {"this_property": ["r²SCAN single point with electric field gradients (14 atoms, 1,000 k-points): 17 s on 16 vCPUs (AMD EPYC).", "r²SCAN single point with electric field gradients (14 atoms, 450 k-points): 33 s on 4 vCPUs (AMD EPYC).", "r²SCAN single point (14 atoms, 450 k-points): 45 s on 4 vCPUs (AMD EPYC).", "Together these used 9.7 vCPU-minutes."]}}